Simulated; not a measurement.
{"material": "I-42m Zr₃GeO₈(103) on Pm-3m NiAl(110)", "what": "A dielectric film's permittivity, and the inverse capacitance of its ideal interface, calculated in r²SCAN+rVV10", "check_against_measurements": "The interface capacitance from this method failed its check against measurements, so it is only an ideal, abrupt interface's and shouldn't be taken for a real device's. On six measured capacitors it did worse than guessing, being about 60 m²/F too low for two of amorphous Al₂O₃, for which sapphire stood in, and from 7 too low to 9 too high for the others. The permittivities were far better than guessing, but also missed the bars that were set beforehand: the static one through a few crystals with soft modes, and the electronic one narrowly.", "cell": {"method": "Both lattices are from r²SCAN+rVV10 in VASP, and the electrode is strained to fit the film. This is the pair's smallest fit, whose faces needn't be those that would grow. The learned potential PET-MAD, with D3's dispersion, relaxed 32 placings and chose the endings and how the two lie. r²SCAN+rVV10 in our DFT code then relaxed the stack to 0.01 eV/Å, within any symmetry that it nearly had, and with the electrode's last 3 Å held where that potential left it. The DFT runs have no spin. It wasn't searched for unstable modes, and nothing tests whether the two would react.", "film": {"bulk_lattice_lengths_A": [5.009, 5.009, 10.454], "atoms": 96, "thickness_between_outer_atoms_A": 22.9, "plane_at_the_interface_before_relaxing": "2 O and 1 Ge"}, "electrode": {"bulk_lattice_lengths_A": [2.857, 2.857, 2.857], "atoms": 40, "thickness_between_outer_atoms_A": 8.6, "plane_at_the_interface_before_relaxing": "4 Ni and 4 Al", "strain_in_the_plane": "+4.5% and −5.0%"}, "shortest_distance_across": "1.89 Å, from the electrode's Al to the film's O"}, "definitions": "The permittivity is along the film's normal. For a film of thickness t, 1/C per area is t/(ε ε₀) plus this one interface's inverse capacitance, and a capacitor's other interface adds its own. t counts from where the film would begin if all its atoms had the density of its middle, and each Å by which that plane is moved into the film adds 11.29/ε m²/F. A negative value only means that the film acts thinner than t. The added oxide thickness is the same quantity in Å of SiO₂. The electrode's imperfect screening is included. A small part of that, the Fermi level's rise within its bands, was worked out from its levels outside the program. Here t counts from 1.09 Å above the electrode's highest atom. Our DFT code's own output counts t from the input's dielectric_boundary, midway between the two sides, and lacks that small part, so it prints another value.", "with_relaxed_ions": {"method": "r²SCAN+rVV10, on 6×3 k-points with 0.15 eV of Gaussian smearing. A charged sheet over the film draws in 3×10¹² electrons per cm², and the values come from a straight line through the potential's change in the film. The ions relax in its field, at 0 K, with the film free along its normal and in shear but clamped in its plane. Constant forces cancel those that the first relaxation left.", "program": "Our DFT code (PAW, 500 eV)", "known_error": "The permittivity was a median of 4% from measurements at room temperature, on 39 crystals, but four of the five measured above 30 came out 18 to 110% too high. The inverse capacitance failed its check, and in trials on about 40 stacks a thicker film, a tighter relaxation or an electrode's finer k-mesh moved it by up to 0.8 m²/F, but for one that then fell into another structure.", "errors_from_the_lines_bend_and_any_leak_alone": {"permittivity": 0.05, "inverse_capacitance_m2_per_F": 0.01}, "static_permittivity": 22.3, "inverse_interface_capacitance_m2_per_F": 0.5, "added_oxide_thickness_A": 0.2}, "with_frozen_ions": {"method": "r²SCAN+rVV10, on 6×3 k-points with 0.15 eV of Gaussian smearing. A charged sheet over the film draws in 3×10¹² electrons per cm², and the values come from a straight line through the potential's change in the film. The ions are frozen.", "program": "Our DFT code (PAW, 500 eV)", "known_error": "The permittivity was 5% too high on average, against 36 measured crystals. This inverse capacitance wasn't compared with measurements. A k-mesh twice as fine moved it by up to 0.3 m²/F on ten electrodes. VASP repeated it within 0.5 on five of the six stacks that had a value in both codes.", "errors_from_the_lines_bend_and_any_leak_alone": {"permittivity": 0.008, "inverse_capacitance_m2_per_F": 0.05}, "electronic_permittivity": 4.68, "inverse_interface_capacitance_m2_per_F": 0.4, "added_oxide_thickness_A": 0.1}, "bulk_crystal": {"method": "The dielectric response of the film's bulk crystal in r²SCAN+rVV10, along the film's normal, at 0 K and in a fixed cell", "program": "our DFT code", "known_error": "Against measurements, the electronic value was 5% too high on average (41 crystals). The static one was a median of 5% off (43), but up to 60% too high where a mode is soft, and over three times too high in rutile.", "pressure_at_this_lattice_GPa": -0.3, "static_permittivity": 19.2, "electronic_permittivity": 4.68}, "structure": {"about": "As relaxed above. The first 96 atoms are the film's.", "cell_in_the_plane_A": [[5.009, 0.0], [-2.504, 9.153]], "symbols": "O O Zr O Zr O Zr O O O Ge O O O Zr O Zr O Zr O O O Ge O O O Zr O Zr O Zr O O O Ge O O O Zr O Zr O Zr O O O Ge O O O Zr O Zr O Zr O O O Ge O O O Zr O Zr O Zr O O O Ge O O O Zr O Zr O Zr O O O Ge O O O Zr O Zr O Zr O O O Ge O Ni Al Ni Al Ni Al Ni Al Ni Al Ni Al Ni Al Ni Al Ni Al Ni Al Ni Al Ni Al Ni Al Ni Al Ni Al Ni Al Ni Al Ni Al Ni Al Ni Al", "positions_A": "1.44 8.40 38.49; 0.74 5.11 38.47; 0.18 6.94 37.95; 3.71 2.09 37.43; -0.07 3.68 37.25; -1.41 5.45 37.32; 4.84 0.26 37.01; 1.12 1.92 36.89; -1.06 8.10 36.77; 1.27 6.95 36.22; 2.52 5.68 35.97; 1.43 4.28 35.81; 3.97 3.67 35.40; 3.56 0.34 35.47; 2.53 2.13 35.46; -1.54 6.29 34.64; -0.03 7.85 34.61; 1.18 0.43 34.56; 0.13 4.18 33.80; 0.96 6.05 33.77; 1.65 2.87 33.69; 4.08 2.12 33.30; 0.10 0.69 33.17; 1.49 8.46 33.06; -0.95 7.71 32.67; 3.55 4.54 32.56; 2.55 6.32 32.50; 1.16 1.04 31.78; 2.60 2.74 31.76; 1.13 4.44 31.70; 0.07 8.37 31.02; 3.58 0.99 30.94; 1.60 7.02 30.83; -0.99 6.23 30.48; 0.07 4.82 30.32; 4.03 3.40 30.17; 1.61 2.61 29.82; -1.45 8.63 29.68; 0.09 1.27 29.60; 1.15 5.16 28.96; 2.58 6.87 28.90; 1.14 8.57 28.84; 2.59 3.32 28.18; 3.57 5.11 28.10; 4.10 1.96 27.96; 1.52 1.18 27.61; 0.08 8.92 27.46; -0.99 7.51 27.30; 1.60 6.72 26.97; 1.06 3.58 26.84; 0.08 5.37 26.75; 3.65 0.11 26.08; 0.08 1.82 26.03; 3.65 3.54 25.98; 2.58 7.42 25.32; 1.06 0.06 25.22; -0.90 6.08 25.10; 1.52 5.29 24.77; 2.58 3.88 24.61; 1.52 2.47 24.45; 4.10 1.68 24.10; 1.07 7.69 23.97; 2.59 0.33 23.89; 3.66 4.22 23.24; 0.08 5.93 23.17; -1.35 7.63 23.11; 0.08 2.39 22.46; 1.08 4.17 22.40; 1.59 1.03 22.25; 4.02 0.24 21.90; 2.57 7.98 21.75; 1.53 6.56 21.58; -0.87 5.74 21.22; 3.55 2.66 21.13; 2.57 4.44 21.04; -1.38 8.31 20.36; 2.58 0.91 20.32; 1.10 2.61 20.31; 0.12 6.44 19.57; 1.03 8.29 19.50; 1.63 5.10 19.37; -0.94 4.37 18.91; 0.11 2.95 18.87; 3.90 1.68 18.70; 1.49 0.81 18.48; -1.41 6.70 18.27; 2.66 8.48 18.26; 1.23 3.24 17.54; 2.65 4.99 17.38; 1.18 6.60 17.37; 2.43 1.56 16.83; 3.33 3.30 16.26; 3.87 0.06 16.81; -1.12 8.44 16.30; 0.61 7.72 16.06; -1.45 5.90 15.57; -0.09 3.11 6.18; 2.41 3.11 6.00; 1.47 4.26 8.12; 0.85 1.97 8.07; -0.05 3.11 10.12; 2.46 3.10 10.09; 1.50 4.21 12.02; 0.96 1.89 12.03; 0.47 3.06 13.99; 2.95 3.10 14.43; 1.16 7.69 6.18; -1.35 7.69 6.00; -2.29 8.83 8.12; 2.10 6.55 8.07; 1.13 7.70 10.01; -1.39 7.69 10.13; -2.29 8.78 12.25; 1.86 6.56 12.05; 0.96 7.65 13.94; -1.63 7.66 14.58; 1.79 0.82 6.18; 4.29 0.82 6.00; 3.35 1.97 8.12; 0.22 8.83 8.07; 1.84 0.80 10.02; 4.34 0.80 10.11; 3.48 1.97 12.06; 0.19 8.84 12.06; 1.91 0.94 14.04; 4.38 0.85 14.12; 3.04 5.40 6.18; 0.53 5.40 6.00; -0.41 6.55 8.12; -1.03 4.26 8.07; 2.97 5.42 10.13; 0.45 5.42 10.12; -0.71 6.60 12.26; -1.02 4.26 12.17; 2.37 5.34 14.00; -0.04 5.40 14.36"}, "notes_on_the_results": {"warnings": ["At the interface, 1 O of the film's atoms lost at least half of their bonds within it."]}, "run_times": ["structure search with the learned potential PET-MAD and D3 (136 atoms): 349 s on 16 vCPUs (Intel Xeon).", "r²SCAN+rVV10 relaxation of the stack in our DFT code (136 atoms): 773 s on 16 vCPUs (AMD EPYC).", "r²SCAN+rVV10 gating of the stack with frozen ions in our DFT code (136 atoms): 909 s on 16 vCPUs (AMD EPYC).", "r²SCAN+rVV10 gating of the stack with relaxed ions in our DFT code (136 atoms): 2,265 s on 32 vCPUs (Intel Xeon).", "r²SCAN+rVV10 dielectric response of the bulk crystal in our DFT code (12 atoms): 71 s on 16 vCPUs (AMD EPYC)."]}